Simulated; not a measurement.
{"property": "binding energies and charge levels of a defect pair", "host": "4H-SiC", "formula": "SiC", "space_group": "P6_3mc", "defect": "B on a site of Si next to Mg on a site of Si", "symbol": "B_Si–Mg_Si", "method": "The defects' values and the gaps are calculated by DFT, and not measured. The main ones are the hybrid HSE06's, with r²SCAN's beside them where those were obtained. The program is the DFT code, a plane-wave PAW code, at 420 eV, with one mean-value k-point in each supercell. In every functional the cell is held at r²SCAN's lattice, and the host's sites and the distances between them are r²SCAN's. At each charge r²SCAN relaxed many starts in the small cell (sites, bonds made or broken, spins and random moves), and the best of those in the main cell. HSE06 then relaxed the best few at the charges that might be stable, with further starts where a carrier might settle on one atom. In the main cell the lowest states' energies add r²SCAN's change from that k-point to a 2×2×2 mesh. Charged cells have Kumagai and Oba's correction (Phys. Rev. B 89, 195205), by our own code, with the static permittivity. Band edges are the perfect crystal's in the same functional, a hybrid's from a coarse mesh plus r²SCAN's change to a fine one, and they aren't shifted to the measured gap. As a check of the size, r²SCAN's lowest structures were relaxed again in the large cell. There is no spin–orbit coupling, dispersion term or vibrational energy. Each run's spin is collinear and fixed. Open shells with no net spin were tried only on dangling bonds in a covalent crystal, or where some moments had turned over by themselves. Holes on separate anions were mostly tried only with parallel spins, so their net spin is undecided.", "known_error": "Against 60 measured levels of pairs, most of them in Si and none a deep one in an oxide, this method's HSE06 missed by 0.09 eV on average and by at most 0.42, so close levels or spins may be in the wrong order, and 14 of the 60 came out metastable or at or beyond a band's edge. Against 18 measured binding energies HSE06 missed by 0.21 eV on average and by at most 0.74, nearly always binding too strongly. Other functionals' values weren't checked against measurements. Levels in wide-gap oxides and nitrides are probably less sure, since they move with the share of exact exchange. The large cell moved about 95% of r²SCAN's levels and bindings by 0.09 eV or less, though it tends to move a layered host's further. Searching 61 defects again, with three times the random moves, found a lower state in HSE06 for 5 of them, by 0.2 to 0.5 eV, and at 7 of 183 stable charges.", "definitions": "The two parts are nearest neighbours of their kinds of site, and an interstitial lies beside its partner or on an atom beside it. A binding energy is the separate parts' energy less the pair's, so it's positive where they attract. At a fixed charge the parts share it in the cheapest way that their counted states allow, which may leave a hole (h⁺) or an electron (e⁻) to the crystal. At a given Fermi level each has its own stable charge, and electrons come and go at that level. A neutral defect is the lowest of its neutral state and its charged ones with their carriers given to the crystal, at the band's edge or self-trapped. Each charge has the lowest sites, shape and spin that were found for it, so a level may join states on unlike sites. Levels are thermodynamic. Stable charges, structures and unlabelled values are HSE06's. A level at or just beyond an edge is of a localised state, and may lie inside the real gap, above all where HSE06's is too narrow. Another functional's values are for the same charges, from its own valence band, and may lie outside its own gap. They're left out where no such state was obtained in it, or its lowest isn't counted. A state isn't counted if a carrier has over 30% of its weight spread on the far half of the atoms, so shallow, hydrogen-like levels are missing, and such a donor or acceptor shows as charged across the gap. Nor is one in which the host breaks down at an extreme charge, by joining its anions with more holes than the parts bring or by further atoms leaving their sites, though most that have a milder charge's shape do count, as do most pairs with v_O at +2. Such states weren't searched in full. A state's energy is its cell's less the perfect cell's, with its electrons exchanged at the valence band's top and no reservoir for its atoms. Its nearest atoms are in Å from its middle. An atom's moment is the spin in its share of the cell, which can be a neighbour's dangling bond's. A small v is a vacancy.", "notes_with_values_in_HSE06_unless_they_name_another_method": ["Some of these results are doubtful; see the notes after them."], "band_gap_eV": {"HSE06": 3.14, "r2SCAN": 2.6}, "binding_energies": {"at_fixed_charge": [{"reaction": "B_Si(0) + Mg_Si(+1) → B_Si–Mg_Si(+1)", "binding_eV": {"HSE06": 0.74}}, {"reaction": "B_Si(-1) + Mg_Si(+1) → B_Si–Mg_Si(0)", "binding_eV": {"HSE06": 0.72, "r2SCAN": 0.67, "r2SCAN_in_the_large_cell": 0.64}}, {"reaction": "B_Si(-1) + Mg_Si(0) → B_Si–Mg_Si(-1)", "binding_eV": {"HSE06": 0.38, "r2SCAN": 0.32, "r2SCAN_in_the_large_cell": 0.32}}, {"reaction": "B_Si(-1) + Mg_Si(-1) → B_Si–Mg_Si(-2)", "binding_eV": {"HSE06": 0.02, "r2SCAN": -0.03, "r2SCAN_in_the_large_cell": -0.02}}, {"reaction": "B_Si(-1) + Mg_Si(-2) → B_Si–Mg_Si(-3)", "binding_eV": {"HSE06": -0.91, "r2SCAN": -0.9, "r2SCAN_in_the_large_cell": -0.9}}], "by_fermi_level_in_HSE06": [{"fermi_level": "the valence band's top", "reaction": "B_Si(0) + Mg_Si(+1) → B_Si–Mg_Si(+1)", "binding_eV": {"HSE06": 0.74}}, {"fermi_level": "mid-gap", "reaction": "B_Si(-1) + Mg_Si(-2) → B_Si–Mg_Si(-2) + e⁻", "binding_eV": {"HSE06": -0.39}}, {"fermi_level": "the conduction band's bottom", "reaction": "B_Si(-1) + Mg_Si(-2) → B_Si–Mg_Si(-3)", "binding_eV": {"HSE06": -0.91}}], "between_neutral_defects_in_HSE06": {"binding_eV": {"HSE06": 0.75}, "with_their_carriers_in_the_crystal": []}, "further_apart_in_r2SCAN": {"charge": -3, "about": "Some pairings beyond nearest neighbours, on the nearest pair's kinds of site, each relaxed once at its spin, with no search. A negative energy means that it's bound more strongly.", "pairings": [{"sites_apart_Å": 4.36, "energy_above_the_nearest_pair_eV": {"r2SCAN": -0.3}}, {"sites_apart_Å": 4.36, "energy_above_the_nearest_pair_eV": {"r2SCAN": -0.28}}, {"sites_apart_Å": 4.36, "energy_above_the_nearest_pair_eV": {"r2SCAN": -0.26}}]}}, "stable_charges_in_HSE06": [1, 0, -1, -2, -3], "charge_transition_levels": [{"transition": "(+1/0)", "above_valence_band_eV": {"HSE06": 0.31, "r2SCAN": -0.05, "r2SCAN_in_the_large_cell": -0.05}, "below_conduction_band_in_HSE06_eV": 2.83}, {"transition": "(0/-1)", "above_valence_band_eV": {"HSE06": 0.66, "r2SCAN": 0.37, "r2SCAN_in_the_large_cell": 0.39}, "below_conduction_band_in_HSE06_eV": 2.48}, {"transition": "(-1/-2)", "above_valence_band_eV": {"HSE06": 1.05, "r2SCAN": 0.77, "r2SCAN_in_the_large_cell": 0.78}, "below_conduction_band_in_HSE06_eV": 2.09}, {"transition": "(-2/-3)", "above_valence_band_eV": {"HSE06": 2.09, "r2SCAN": 1.75, "r2SCAN_in_the_large_cell": 1.72}, "below_conduction_band_in_HSE06_eV": 1.05}], "parts_alone": {"B_Si": {"stable_charges_in_HSE06": [0, -1], "charge_transition_levels": [{"transition": "(0/-1)", "above_valence_band_eV": {"HSE06": 0.29}, "below_conduction_band_in_HSE06_eV": 2.85}], "levels_at_or_just_beyond_an_edge_in_HSE06": [{"transition": "(+1/0)", "above_valence_band_eV": {"HSE06": -0.08}, "below_conduction_band_in_HSE06_eV": 3.22}]}, "Mg_Si": {"stable_charges_in_HSE06": [1, 0, -1, -2], "charge_transition_levels": [{"transition": "(+1/0)", "above_valence_band_eV": {"HSE06": 0.32, "r2SCAN": 0.02, "r2SCAN_in_the_large_cell": 0.07}, "below_conduction_band_in_HSE06_eV": 2.82}, {"transition": "(0/-1)", "above_valence_band_eV": {"HSE06": 0.69, "r2SCAN": 0.43, "r2SCAN_in_the_large_cell": 0.44}, "below_conduction_band_in_HSE06_eV": 2.45}, {"transition": "(-1/-2)", "above_valence_band_eV": {"HSE06": 1.15, "r2SCAN": 0.88, "r2SCAN_in_the_large_cell": 0.84}, "below_conduction_band_in_HSE06_eV": 1.99}]}}, "states": [{"method": "HSE06, with r²SCAN's change to the finer mesh in its energy", "charge": 3, "stable_for_fermi_levels_eV": null, "net_spin_μB": 0, "structure": "One B lies on a 4-fold site of Si, with 4 C at 1.65 to 1.73 Å. One Mg lies 0.43 Å from a 4-fold site of Si, with 4 C at 2.18 to 2.31 Å and 1 B at 2.73 Å. Those two atoms are 2.73 Å apart. Of the host's other atoms, these have drawn together: C–C from 3.08 to 1.75 Å. Of the host's other atoms, these have drawn apart: C–Si from 1.88 to 2.50 Å.", "energy_eV": {"HSE06": -798.951}, "of_which_Kumagai_Oba_correction_eV": 0.997}, {"method": "HSE06, with r²SCAN's change to the finer mesh in its energy", "charge": 1, "stable_for_fermi_levels_eV": [0.0, 0.31], "net_spin_μB": 2, "structure": "One Mg lies 0.34 Å from a 4-fold site of Si, with 4 C at 2.15 to 2.29 Å and 1 B at 2.77 Å. One B lies on a 4-fold site of Si, with 4 C at 1.61 to 1.83 Å. Those two atoms are 2.77 Å apart. Its largest moments, in μB, are 0.48 on C, 0.45 on C, 0.39 on C and 0.10 on Mg.", "energy_eV": {"HSE06": -800.433}, "of_which_Kumagai_Oba_correction_eV": 0.083, "nearest_atoms": ["Mg 0.81 1.12 -0.12", "B -0.81 -1.12 0.12", "C 0.58 -1.09 -0.70", "C -2.12 -0.39 -0.59", "C -0.69 -1.22 1.78", "C -0.36 -2.69 -0.70", "C -0.82 2.40 -0.69", "C 0.89 1.42 2.04", "C 2.54 2.37 -0.67"], "next_state_found": {"method": "HSE06, with r²SCAN's change to the finer mesh in its energy", "higher_by_eV": {"HSE06": 0.11}, "net_spin_μB": 2, "structure": "One B lies on a 4-fold site of Si, with 3 C at 1.59 to 1.68 Å. One Mg lies on a 4-fold site of Si, with 4 C at 2.13 to 2.22 Å. Those two atoms are 2.81 Å apart. Its largest moments, in μB, are 0.48 on C, 0.45 on C, 0.39 on C and 0.11 on Mg."}}, {"method": "HSE06, with r²SCAN's change to the finer mesh in its energy", "charge": 0, "stable_for_fermi_levels_eV": [0.31, 0.66], "net_spin_μB": 3, "structure": "One Mg lies on a 4-fold site of Si, with 4 C at 2.12 to 2.16 Å. One B lies on a 4-fold site of Si, with 4 C at 1.67 to 1.78 Å. Those two atoms are 3.00 Å apart. Its largest moments, in μB, are 0.55 on C, 0.48 on C, 0.47 on C, 0.41 on C, 0.18 on Mg and 0.10 on C.", "energy_eV": {"HSE06": -800.122}, "of_which_Kumagai_Oba_correction_eV": 0, "nearest_atoms": ["Mg 0.77 1.29 -0.04", "B -0.77 -1.29 0.04", "C 0.66 -0.74 -0.64", "C -0.74 -1.27 1.79", "C -2.17 -0.45 -0.56", "C -0.74 -2.96 -0.57", "C -0.93 2.40 -0.67", "C 2.50 2.38 -0.66", "C 0.80 1.40 2.11"], "next_state_found": {"method": "HSE06, with r²SCAN's change to the finer mesh in its energy", "higher_by_eV": {"HSE06": 0.02}, "net_spin_μB": 1, "structure": "One Mg lies on a 4-fold site of Si, with 4 C at 2.08 to 2.37 Å. One B lies on a 4-fold site of Si, with 4 C at 1.59 to 1.95 Å. Those two atoms are 2.88 Å apart. Its largest moments, in μB, are 0.54 on C."}}, {"method": "HSE06, with r²SCAN's change to the finer mesh in its energy", "charge": -1, "stable_for_fermi_levels_eV": [0.66, 1.05], "net_spin_μB": 2, "structure": "One B lies on a 4-fold site of Si, with 4 C at 1.67 to 1.78 Å. One Mg lies on a 4-fold site of Si, with 4 C at 2.07 to 2.16 Å. Those two atoms are 3.04 Å apart. Its largest moments, in μB, are 0.57 on C, 0.53 on C, 0.12 on Mg, 0.11 on C and 0.10 on C.", "energy_eV": {"HSE06": -799.465}, "of_which_Kumagai_Oba_correction_eV": 0.226, "nearest_atoms": ["B -1.52 -0.02 0.02", "Mg 1.52 0.02 -0.02", "C -0.34 0.93 -0.66", "C -1.50 -0.01 1.77", "C -1.50 -1.67 -0.59", "C -2.96 0.83 -0.59", "C 1.56 -0.02 2.05", "C 3.26 0.96 -0.70", "C 1.58 -2.03 -0.71"], "next_state_found": {"method": "HSE06, with r²SCAN's change to the finer mesh in its energy", "higher_by_eV": {"HSE06": 0.0}, "net_spin_μB": 0, "structure": "One B lies on a 4-fold site of Si, with 4 C at 1.66 to 1.79 Å. One Mg lies on a 4-fold site of Si, with 4 C at 2.07 to 2.17 Å. Those two atoms are 3.05 Å apart. Its largest moments, in μB, are 0.54 on C, -0.53 on C and 0.10 on C. With opposed moments it may be a broken-symmetry stand-in, in which case the true spin state and the gaps to other spins may differ."}}, {"method": "HSE06, with r²SCAN's change to the finer mesh in its energy", "charge": -2, "stable_for_fermi_levels_eV": [1.05, 2.09], "net_spin_μB": 1, "structure": "One Mg lies on a 4-fold site of Si, with 4 C at 2.07 to 2.20 Å. One B lies on a 4-fold site of Si, with 4 C at 1.67 to 1.78 Å. Those two atoms are 3.07 Å apart. Its largest moments, in μB, are 0.58 on C.", "energy_eV": {"HSE06": -798.415}, "of_which_Kumagai_Oba_correction_eV": 0.777, "nearest_atoms": ["Mg 0.77 1.33 -0.02", "B -0.77 -1.33 0.02", "C 0.65 -0.77 -0.66", "C -0.75 -1.32 1.78", "C -2.19 -0.49 -0.58", "C -0.75 -3.00 -0.59", "C -0.91 2.32 -0.69", "C 0.79 1.34 2.06", "C 2.49 2.31 -0.69"], "next_state_found": {"method": "HSE06, with r²SCAN's change to the finer mesh in its energy", "higher_by_eV": {"HSE06": 0.02}, "net_spin_μB": 1, "structure": "One Mg lies on a 4-fold site of Si, with 4 C at 2.06 to 2.19 Å. One B lies on a 4-fold site of Si, with 4 C at 1.68 to 1.80 Å. Those two atoms are 3.08 Å apart. Its largest moments, in μB, are 0.59 on C."}}, {"method": "HSE06, with r²SCAN's change to the finer mesh in its energy", "charge": -3, "stable_for_fermi_levels_eV": [2.09, 3.14], "net_spin_μB": 0, "structure": "One B lies on a 4-fold site of Si, with 4 C at 1.68 to 1.79 Å. One Mg lies on a 4-fold site of Si, with 4 C at 2.09 to 2.11 Å. Those two atoms are 3.06 Å apart.", "energy_eV": {"HSE06": -796.33}, "of_which_Kumagai_Oba_correction_eV": 1.682, "nearest_atoms": ["B 0.75 0.43 1.26", "Mg -0.75 -0.43 -1.26", "C -0.65 -0.38 0.84", "C 0.79 0.46 3.04", "C 2.21 -0.39 0.63", "C 0.77 2.11 0.63", "C 0.93 -1.42 -1.99", "C -0.77 1.52 -1.99", "C -2.47 -1.42 -1.99"], "next_state_found": {"method": "HSE06, with r²SCAN's change to the finer mesh in its energy", "higher_by_eV": {"HSE06": 0.04}, "net_spin_μB": 0, "structure": "One Mg lies on a 4-fold site of Si, with 4 C at 2.09 to 2.11 Å. One B lies on a 4-fold site of Si, with 4 C at 1.67 to 1.80 Å. Those two atoms are 3.04 Å apart."}}], "search": {"charges_tried": [-5, -4, -3, -2, -1, 0, 1, 2, 3], "r2SCAN_relaxations_in_the_small_cell": 478, "r2SCAN_relaxations_in_the_main_cell": 55, "HSE06_relaxations": 22}, "host_crystal": {"lattice": "relaxed in r²SCAN", "primitive_cell_Å": ["3.0775 0.0000 0.0000", "-1.5388 2.6652 0.0000", "0.0000 0.0000 10.0765"], "atoms_Å": ["Si 0.0000 0.0000 10.0762", "Si 0.0000 0.0000 5.0380", "Si 0.0000 1.7768 2.5194", "Si 1.5388 0.8884 7.5577", "C 0.0000 0.0000 1.8885", "C 0.0000 0.0000 6.9268", "C 0.0000 1.7768 4.4143", "C 1.5388 0.8884 9.4526"], "static_permittivity_in_r2SCAN_xx_yy_zz": [9.7, 9.7, 10.4], "supercells": {"small": {"atoms": 96, "nearest_image_Å": 10.7}, "main": {"atoms": 160, "nearest_image_Å": 12.3, "matrix": [[0, 4, 0], [2, -1, -1], [-5, -2, 0]], "k_point": [0.188, 0.145, 0.25]}, "large": {"atoms": 320, "nearest_image_Å": 15.9}}}, "notes_on_the_results": {"notes_with_values_in_HSE06_unless_they_name_another_method": ["B_Si–Mg_Si(0) has another spin within 0.1 eV, so its spin is undecided.", "B_Si–Mg_Si(-1) has another spin within 0.1 eV, so its spin is undecided.", "In r²SCAN, at some Fermi levels, the atoms of B_Si–Mg_Si are lower as another defect of charge +3, which isn't counted. There: One C lies 0.55 Å from a 4-fold site of Si, with 3 C at 1.50 to 1.55 Å and 1 Mg at 2.11 Å. One Mg lies 0.91 Å from a 4-fold site of C, with 5 C at 2.11 to 2.40 Å, 1 B at 2.13 Å and 2 Si at 2.67 Å. One B lies 0.65 Å from a 4-fold site of Si, with 3 C at 1.59 to 1.65 Å and 1 Mg at 2.13 Å."]}, "run_times": ["search of many r²SCAN relaxations, four at a time, in the small cell, 13 runs (96 atoms): 574 to 1,390 s each on 16 vCPUs (AMD EPYC).", "r²SCAN relaxation, in the main cell, 59 runs: 28 to 216 s each on 8 vCPUs (AMD EPYC, Intel Xeon).", "HSE06 band edges, in the primitive cell (8 atoms): 8 s on 32 vCPUs (AMD EPYC).", "r²SCAN band edges, in the primitive cell, 2 runs (8 atoms): 6 to 10 s each on 32 vCPUs (AMD EPYC).", "HSE06 relaxation, in the main cell, 23 runs: 5 to 15 s each on one H100.", "r²SCAN single point, in the main cell on 2×2×2 k-points, 43 runs: 35 to 102 s each on 16 vCPUs (AMD EPYC).", "r²SCAN single point, in the main cell, 17 runs: 18 to 76 s each on 8 vCPUs (AMD EPYC, Intel Xeon).", "r²SCAN relaxation, in the large cell: 31 s on 32 vCPUs (AMD EPYC).", "r²SCAN relaxation, in the large cell, 5 runs: 4 to 7 s each on one H100."]}